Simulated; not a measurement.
{"formula": "Ca5Ga6O14", "space_group": "Cmc2_1", "property": "point defect", "of": {"defect": "La on Ca's site", "site": ["Ca", "4a", 0, 0.0268, 0]}, "method": {"name": "HSE06 supercell at one k-point, with the atoms held where r²SCAN left them after a search in PBEsol, and corrected for its size", "program": "VASP 6.6.1, with our DFT code for the band gap and the permittivities, and pydefect 0.10.1 for the correction", "known_error": "Twenty donors' levels were 0.13 eV from measured ones on average, but the eight deeper than 0.1 eV were 0.3 off and the worst 1.2."}, "notes": ["Only the nearest neighbours are listed, so longer bonds may be left out.", "The remaining notes are on the crystal's structure and ground state.", "The gap in r²SCAN is typically 20 to 30% too narrow, by our tests."], "caution": "Some of these results are doubtful; see the notes after them.", "structure": {"cell": {"a": 11.49, "b": 11.269, "c": 10.473}, "sites": [["Ca", "4a", 0, 0.0268, 0], ["Ca", "8b", 0.1427, 0.316, 0.0452], ["Ca", "8b", 0.1586, 0.3999, 0.4974], ["Ga", "4a", 0, 0.1997, 0.3049], ["Ga", "4a", 0, 0.4997, 0.2799], ["Ga", "8b", 0.1437, 0.1453, 0.7371], ["Ga", "8b", 0.244, 0.097, 0.2687], ["O", "4a", 0, 0.1129, 0.6723], ["O", "4a", 0, 0.2005, 0.1314], ["O", "4a", 0, 0.3534, 0.3672], ["O", "4a", 0, 0.4884, 0.1082], ["O", "8b", 0.1253, 0.1245, 0.3794], ["O", "8b", 0.1263, 0.4342, 0.8665], ["O", "8b", 0.1608, 0.1494, 0.9096], ["O", "8b", 0.2138, 0.2781, 0.6626], ["O", "8b", 0.2346, 0.028, 0.654]], "relaxed_in": "r²SCAN", "starting_structure": "a calculated one from the Materials Project"}, "values": {"host_band_gap_eV": 4.91, "stable_charges": [1, 0], "transition_levels": [{"charges": "+1/0", "above_valence_band_eV": 4.86, "below_conduction_band_eV": 0.05, "kind": "shallow donor"}]}, "ground_state": {"method": "r²SCAN", "program": "our DFT code", "energy_above_hull_meV_per_atom": 2, "magnetic_order": "none"}, "notes_on_the_results": {"notes": ["Charges from +1 to −1 were calculated, in a supercell of 100 atoms whose images lie 11.3 Å apart. There, at one mean-value k-point, away from Γ, VASP relaxed eleven defect structures with PBEsol, and then, with r²SCAN, the best at each charge that the defect held. A relaxation stops, often at its first step in the second functional, once it is predicted to gain under 4 meV more in the first or 8 meV in the second, and that gain is counted. One that runs out of steps may have up to 50 meV left. The size correction (after Kumagai and Oba) uses a static permittivity of 7.8 to 11.8 by axis. Of three sites it is on the one that is lowest at a charge of +1, by 0.81 and 0.86 eV in PBEsol. Its other charges were started only there, and on another site its levels may differ.", "VASP then ran HSE06 on two of the defect's structures and on the perfect cell, with the atoms held. Those are the states that were stable in r²SCAN or might become so, and the hybrid hasn't tested any other charge. The valence-band top is the perfect cell's highest level, moved by r²SCAN's step from its k-point to the true top, and the gap of 4.9 eV is HSE06's by our DFT code.", "As the Fermi level rises through the gap, the defect's charge goes from +1 to 0. (+1/0) is shallow: no deeper state of its electron was found, and a hydrogen-like model with a calculated band mass of 0.39 free-electron masses binds it by roughly 0.05 eV. No negative state was found to be stable in the gap (though −1 misses by only 0.01 eV).", "Counting from the valence-band top, the study from r²SCAN's energies, in the same gap, has (+1/−1) at 4.64 eV.", "At a charge of +1, it has 6 O at 2.43 to 2.56 Å, where Ca had 6 O at 2.39 to 2.56 Å.", "Where La has a partly filled d or f shell, its levels are less sure, since its structures and spins are r²SCAN's, and a hybrid too can misplace such a shell. At a charge of −1 the extra electrons spread widely from each of the search's usual starting structures that settled in PBEsol, whose conduction band lies too low. So four distorted starting structures were relaxed again at a k-point where that band lies 0.70 eV higher. The lowest structure that kept those electrons localised was relaxed in r²SCAN at the usual k-point, and kept them there too.", "A shallow level's depth isn't the hybrid's own, since the model takes its mass and permittivity from the study in r²SCAN. HSE06 often makes so wide a gap too narrow, by a few tenths of an eV or, in the widest, by over 2 eV, so levels may lie further from one edge or both than is given, and one just inside the true gap may be missed."]}, "run_times": {"this_property": ["Our DFT code, r²SCAN single point (50 atoms, 16 k-points): 30 s on 4 vCPUs (AMD EPYC).", "Our DFT code, HSE06 single point with band energies (50 atoms, 8 k-points, bands at 1 k-point): 5.7 min on 16 vCPUs (AMD EPYC).", "Our DFT code, r²SCAN single point with band energies (50 atoms, 32 k-points, bands at 4 k-points): 14 s on 16 vCPUs (AMD EPYC).", "Our DFT code, r²SCAN DFPT Γ-point phonons, permittivity and Born charges with their ground state (50 atoms, 16 k-points, further k-points of its own for the field's response): 5.0 min on 16 vCPUs (AMD EPYC).", "pydefect, finite-size charge corrections, 13 runs: 2 to 3 s each on 4 vCPUs, summing to 31 s.", "Its runs, timed or not, include those on the perfect crystal, and the semilocal search for the defect's structures."]}}